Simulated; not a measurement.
{"formula": "BaMg2Zn4Al", "space_group": "R-3m", "property": "optical response and colour of a metal", "method": {"name": "r²SCAN", "program": "dft", "known_error": "In our tests on 21 metals, its reflectance near 633 nm missed the measured one by 4 percentage points in the median, but by 19 to 28 in copper, TiN and AuAl₂, and in an earlier test by 38 in VN."}, "notes": ["The spectrum is that of independent particles, without local fields or spin–orbit coupling. The free electrons' damping isn't calculated, but taken as 0.1 eV. The transitions between bands are smeared by 0.1 eV, and their lifetimes, which would smooth peaks and dips, are left out.", "A reflectance is a flat surface's at normal incidence, and the colour is that of its mirror reflection in daylight. They and ε are means over polarisations. The film is free-standing and has that mean ε, and the sunlight is AM1.5G. The sphere is far smaller than the wavelength, and a value for a range is a mean over photon energy. The dip is the lowest clear local minimum from 390 to 750 nm, and its place is only rough.", "The lowest plasmon is taken as the first energy at which ε₁ rises through zero with an ε₂ under 2, or under 5 if that zero is sharp. The strongest peak of energy loss can lie far higher. Over 8 eV ε₁ often grazes zero, so the plasmon can be many eV wide, and another zero could have counted. Its energy hasn't been tested against measurement."], "values": {"unscreened_plasma_energy_of_free_electrons_eV": 5.23, "least_unscreened_plasma_energy_over_polarisations_eV": 2.5, "polarisation_of_plasmon_and_onset": "across c", "lowest_plasmon_eV": 10.6, "interband_onset_eV": null, "reflectance_percent": {"450 nm": 71, "550 nm": 72, "633 nm": 70, "650 nm": 70}, "permittivity_at_633_nm": {"ε1": -9.7, "ε2": 24}, "dip_in_reflectance": {"wavelength_nm": 410, "reflectance_percent": 67}, "interband_ε2": {"0.5 eV": 59, "0.75 eV": 52, "1 eV": 34, "1.25 eV": 24, "1.5 eV": 31, "2 eV": 24, "3 eV": 12, "5 eV": 2.3}, "plasmonic_quality_−ε1/ε2_at_633_nm": 0.4, "colour_CIELAB": {"L*": 88, "a*": -2, "b*": 1, "C*": 2}, "sunlight_absorbed_by_an_opaque_piece_percent": 29, "daylight_through_a_10_nm_film_percent": 17, "width_of_hyperbolic_range_eV": 0.0, "absorption_of_a_small_sphere_in_water_um2_per_um3": {"400 to 700 nm": 12, "700 to 1350 nm": 3.3}, "mean_interband_ε2_from_800_to_2500_nm": 38}, "structure": {"cell": {"a": 4.512, "c": 29.748}, "sites": [["Ba", "3a", 0, 0, 0], ["Mg", "6c", 0, 0, 0.2298], ["Zn", "6c", 0, 0, 0.1274], ["Zn", "6c", 0, 0, 0.4113], ["Al", "3b", 0, 0, 0.5]], "relaxed_in": "r²SCAN", "starting_structure": "a calculated one from the Alexandria database"}, "ground_state": {"method": "r²SCAN", "program": "dft", "energy_above_hull_meV_per_atom": 130, "magnetic_order": "none"}, "notes_on_the_results": {"notes": ["The free electrons' plasma energy is 5.23 eV (6.2 across c and 2.5 along c). The plasmon is given for light polarised across c, where the crystal conducts best. With the transitions between bands, the lowest plasmon lies at 10.60 eV, where that polarisation's ε₁ rises through zero and ε₂, with the free electrons' part, is 0.42.", "For light polarised across c, the ε₂ of the transitions between bands is already over 1 at 0.3 eV, the lowest energy that is looked at, so no onset is given. A clear window, in which it stays under 1 just above the plasmon, is looked for only where the plasmon lies under 5 eV.", "At 633 nm, by axis, ε is −22 + 20i across c and 14 + 32i along c. Depending on the polarisation, it reflects 77% across c and 57% along c, a contrast of 20 points.", "The absorption of a small sphere of it in water has no strong, clear peak between 0.5 and 5 eV, but rises to 182 μm² per μm³ by 5 eV. The sphere's plasmon needs ε₁ near −3.5 and a small ε₂.", "From 0.38 eV to 2.26 eV, ε₁ is negative for one polarisation and positive for another. But to count as hyperbolic it has to be larger in size than ε₂ in both, and no such range is 0.05 eV wide. Within that stretch it comes nearest at 1.60 eV, where ε is −24 + 31i across c and 19 + 25i along c."]}, "run_times": {"this_property": ["r²SCAN single point with independent-particle optics (8 atoms, 432 k-points, 97 bands, k·p interpolation between the k-points): 70 s on 4 vCPUs (Intel Xeon)."]}}